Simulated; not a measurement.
{"formula": "Ag5Au2Zn5", "space_group": "C2/m", "property": "Bader charges", "method": {"name": "r²SCAN, with Bader's analysis of the density", "program": "our DFT code", "known_error": "In our tests on over 100 crystals, our DFT code's and VASP's mean charges of an element differed by 0.01 e in the median, and by about 0.3 e at most, in perchlorates, where our DFT code's match a calculation with all the electrons."}, "notes": ["Sites are numbered by element in the order of the structure's list, and are given only where an element's atoms differ by 0.05 e or more.", "A Bader charge is not an oxidation state: in a salt it's usually smaller, and in an alloy it also counts how the atoms share the space.", "Our own script averages the atoms' charges, and gives any maximum of the density on a bond between two like atoms of a non-metal or metalloid to those atoms.", "Electrons between the atoms, as in an electride, count as an atom's unless the density has a maximum there.", "The values leave out spin–orbit coupling."], "structure": {"cell": {"a": 13.222, "b": 4.487, "c": 7.691, "beta": 122.97}, "sites": [["Ag", "2a", 0, 0, 0], ["Ag", "4i", 0.0819, 0, 0.4262], ["Ag", "4i", 0.1787, 0, 0.862], ["Au", "4i", 0.3426, 0, 0.7083], ["Zn", "2d", 0, 0.5, 0.5], ["Zn", "4i", 0.2618, 0, 0.2881], ["Zn", "4i", 0.4231, 0, 0.1094]], "relaxed_in": "r²SCAN", "starting_structure": "a calculated one from the Alexandria database"}, "values": {"mean_charges_e": {"Ag": -0.09, "Au": -0.65, "Zn": 0.35}, "charges_of_unlike_sites_e": {"Ag1": -0.04, "Ag2": -0.03, "Ag3": -0.17, "Zn1": 0.17, "Zn2": 0.41, "Zn3": 0.37}, "mean_basin_volumes_Å3": {"Ag": 17.1, "Au": 20.4, "Zn": 13.0}}, "ground_state": {"method": "r²SCAN", "program": "our DFT code", "energy_above_hull_meV_per_atom": 25, "magnetic_order": "none"}, "run_times": {"this_property": ["Our DFT code, r²SCAN single point with Bader charges (12 atoms, 525 k-points): 27 s on 16 vCPUs (Intel Xeon)."]}}